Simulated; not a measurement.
{"formula": "Hf3Pt4Bi2Sb2", "space_group": "I-42m", "property": "electric field gradients and quadrupole couplings", "method": {"name": "r²SCAN", "program": "dft", "known_error": "In our tests on 74 crystals, 83 quadrupole couplings of various elements lay typically 10% from the measured ones, and within 25% four times in five, though small ones can be far off."}, "notes": ["The gradients are for atoms at rest. Vzz is the tensor's principal value of largest size. A coupling is the size of eQVzz/h, for the isotope's tabulated quadrupole moment Q (Stone, IAEA, INDC(NDS)-0833, 2021, and for Bi arXiv:2503.19488). A site's number counts its element's sites in the structure's order. The gradients are calculated with harder PAW data than usual, which can change the gradients at elements other than Bi by about a tenth.", "Spin–orbit coupling is left out, which can move the gradients at and beside Hf, Pt, Bi and Sb. In our tests it moved some heavy elements' by next to nothing, and Bi's in Bi₂Se₃ by over half.", "The remaining notes are on the crystal's structure and ground state.", "Without spin–orbit coupling, the gap in r²SCAN of a compound of Pb, Bi or Po can be far wider than the real one, as it is in PbTe and Bi₂Te₃."], "caution": "Some of these results are doubtful; see the notes after them.", "values": {"sites": {"Hf1": {"Vzz_1e21_V_per_m2": -8.36, "asymmetry": 0.0, "isotope": "177Hf", "quadrupole_coupling_size_MHz": 681, "highest_NQR_line_MHz": 146}, "Hf2": {"Vzz_1e21_V_per_m2": 3.93, "asymmetry": 0.0, "isotope": "177Hf", "quadrupole_coupling_size_MHz": 320, "highest_NQR_line_MHz": 68.7}, "Pt": {"Vzz_1e21_V_per_m2": null}, "Bi": {"Vzz_1e21_V_per_m2": 11.2, "asymmetry": 0.1, "Vzz_axis": "at right angles to c", "isotope": "209Bi", "quadrupole_coupling_size_MHz": 115, "highest_NQR_line_MHz": 19.1}, "Sb": {"Vzz_1e21_V_per_m2": -10.5, "asymmetry": 0.05, "isotope": "121Sb", "quadrupole_coupling_size_MHz": 137, "highest_NQR_line_MHz": 41.2}}}, "structure": {"cell": {"a": 6.406, "c": 12.699}, "sites": [["Hf", "2a", 0, 0, 0], ["Hf", "4d", 0, 0.5, 0.25], ["Pt", "8i", 0.2323, 0.2323, 0.1354], ["Bi", "4c", 0, 0.5, 0], ["Sb", "4e", 0, 0, 0.2668]], "relaxed_in": "r²SCAN", "starting_structure": "a calculated one from the Open Quantum Materials Database"}, "ground_state": {"method": "r²SCAN", "program": "dft", "energy_above_hull_meV_per_atom": 21, "magnetic_order": "none"}, "notes_on_the_results": {"notes": ["In 10²¹ V/m², Vzz comes out as −5.84 (asymmetry 0.92) at Pt. That isn't given as a value, since it's what is left of large parts that cancel, on which our codes have disagreed.", "Among the atoms of Bi, Vzz lies along 2 different directions.", "By Löwdin's projections, Bi's p orbital along the axis of Vzz holds 1.19 electrons, and the two across it 1.22 each on average. These counts move charge from anions to cations, so they compare only between sites with like neighbours, and to about 0.03 electron. In our tests an imbalance of under 0.2 electron followed the gradient poorly.", "Where the asymmetry is near 1, Vzz's sign and axis say little."]}, "run_times": {"this_property": ["r²SCAN single point with electric field gradients (11 atoms, 147 k-points, 800 eV cutoff): 57 s on 4 vCPUs (AMD EPYC).", "r²SCAN single point (11 atoms, 147 k-points): 30 s on 4 vCPUs (AMD EPYC).", "Together these used 5.8 vCPU-minutes."]}}